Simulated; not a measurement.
{"formula": "Ti5GaSn2", "space_group": "I4/mcm", "property": "magnetic moments under pressure", "method": {"name": "r²SCAN, from cells of slightly less and more volume with the shape and atoms relaxed, at 0 K", "program": "dft", "known_error": "In our tests of r²SCAN on three strongly magnetic metals, the net moment's fall with pressure was within 12% of the measured one in two of them, but three times too small in YFe₂, and in 29 crystals whose d ln m/d ln V was 1 or more, another meta-GGA found no magnetic order in half, and typically differed by a factor of two in the rest."}, "notes": ["The values leave out spin–orbit coupling.", "The remaining notes are on the crystal's structure and ground state.", "r²SCAN can give a metal moments that are too large, or that the real one lacks, and can choose the wrong order."], "caution": "Some of these results are doubtful; see the notes after them.", "structure": {"cell": {"a": 10.571, "c": 5.12}, "sites": [["Ti", "4b", 0, 0.5, 0.25], ["Ti", "16k", 0.0735, 0.2162, 0], ["Ga", "4a", 0, 0, 0.25], ["Sn", "8h", 0.165, 0.665, 0]], "relaxed_in": "r²SCAN", "starting_structure": "a guess, made by putting other elements into another crystal's structure, and relaxing or resizing it with learned potentials"}, "values": {"log_moment_slope_with_log_volume": null, "hydrostatic_bulk_modulus_GPa": null}, "ground_state": {"method": "r²SCAN", "program": "dft", "energy_above_hull_meV_per_atom": 0, "magnetic_order": "antiferromagnetic", "kind_of_order_is_decided_in_this_method": false}, "notes_on_the_results": {"notes": ["Under pressure the cell's shape doesn't follow smoothly, so the numbers that follow may be far off, and don't count as results. With 2% less and more volume (steps of 0.02 in ln V), and the shape and atoms relaxed, in the same magnetic order, the pressure changes by +2.39 and −2.19 GPa, which is a bulk modulus of 115 GPa. Each 1% of volume changes a by 0.33% and c by 0.33%. The integral of the spin density's size, which is 0.40 μB per atom, changes by −6.96% when squeezed and by +6.68% when stretched, so d ln m/d ln V is 3.41.", "The remaining notes are on the crystal's structure and ground state.", "The magnetic order is undecided, since the lowest states are too close to rank with confidence."]}, "run_times": {"this_property": ["r²SCAN relaxation in a fixed cell, 7 runs (32 atoms, 160 k-points, spin-polarised): from 38 s (3 steps) to 2.4 min (4 steps) on 16 vCPUs, summing to 8.9 min."]}}